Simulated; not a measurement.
{"formula": "Sn2P2Se6", "space_group": "Pc", "property": "band gap", "method": {"name": "HSE06, without phonons or spin–orbit coupling, but for the values that name the coupling", "program": "dft", "known_error": "In our tests on 150 semiconductors to which it gave 1 to 4 eV, HSE06 missed the measured gap by 0.3 eV on average, and was up to about 1 eV too narrow in ionic ones."}, "notes": ["HSE06's band edges were sought on its k-mesh, at points where the ground state's bands lie at or near their edges, and where its own levels pointed to a narrower gap. So a place that symmetry doesn't fix is usually taken from those bands, and is only rough.", "The change that spin–orbit coupling makes to the gap is from HSE06 made self-consistent with it.", "In our tests on 16 gaps under 4 eV, HSE06 with the coupling was 0.2 eV narrower than measured on average, and it can be 1 eV narrower in an ionic crystal.", "Coordinates of k are in the reciprocal axes of the conventional cell."], "values": {"band_gap_eV": 2.0, "gap_type": "indirect", "valence_top_at": "near k = (0, 0.33, 0)", "conduction_bottom_at": "near k = (0.5, 0.25, 0)", "least_direct_gap_eV": 2.15, "least_direct_gap_at": "near k = (0.43, 0, −0.7)", "band_gap_with_spin_orbit_eV": 1.94, "least_direct_gap_with_spin_orbit_eV": 2.11}, "measured": ["Measured: band gap 2.0 eV (77 K)."], "structure": {"cell": {"a": 6.867, "b": 7.735, "c": 11.946, "beta": 124.34}, "sites": [["Sn", "2a", 0, 0.119, 0], ["Sn", "2a", 0.4584, 0.3644, 0.5079], ["P", "2a", 0.0752, 0.3597, 0.6459], ["P", "2a", 0.3231, 0.1463, 0.7748], ["Se", "2a", 0.094, 0.0602, 0.2617], ["Se", "2a", 0.3137, 0.4429, 0.1558], ["Se", "2a", 0.481, 0.0552, 0.6674], ["Se", "2a", 0.5696, 0.2519, 0.9772], ["Se", "2a", 0.8276, 0.2421, 0.4472], ["Se", "2a", 0.9042, 0.4529, 0.7437]], "relaxed_in": "r²SCAN+rVV10", "starting_structure": "a calculated one from the Materials Project"}, "ground_state": {"method": "r²SCAN+rVV10", "program": "dft", "energy_above_hull_meV_per_atom": 10, "band_gap_eV": 1.63, "band_gap_with_spin_orbit_eV": 1.57, "magnetic_order": "none"}, "run_times": {"this_property": ["HSE06 single point with band energies (20 atoms, 24 k-points, bands at 10 k-points): 56 s on 32 vCPUs (AMD EPYC).", "HSE06 single point with band energies (20 atoms, 8 k-points, bands at 3 k-points): 63 s on 16 vCPUs (AMD EPYC).", "HSE06+SOC single point with band energies (20 atoms, 8 k-points, bands at 3 k-points): 5.2 min on 32 vCPUs (AMD EPYC).", "Together these used 3.6 vCPU-hours."]}}